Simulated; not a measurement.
{"formula": "KTbS2", "space_group": "R-3m", "property": "point defect", "of": {"defect": "interstitial K"}, "method": {"name": "DD-RSH-CAM supercell at one k-point, with the atoms held where r²SCAN+rVV10 left them after a search in PBEsol, and corrected for its size", "program": "VASP 6.6.1, with our DFT code for the band gap and the permittivities, and pydefect 0.10.1 for the correction"}, "notes": ["Charges from +1 to −1 were calculated, in a supercell of 48 atoms whose images lie 11.1 Å apart. There, at one mean-value k-point, away from Γ, VASP relaxed six defect structures with PBEsol, and then, with r²SCAN+rVV10, the best at each charge that the defect held. A relaxation stops, often at its first step in the second functional, once it is predicted to gain under 4 meV more in the first or 8 meV in the second, and that gain is counted. One that runs out of steps may have up to 50 meV left. The size correction (after Kumagai and Oba) uses a static permittivity of 7.0 to 13.4 by axis.", "VASP then ran DD-RSH-CAM on two of the defect's structures and on the perfect cell, with the atoms held. Those are the states that were stable in r²SCAN or might become so, and the hybrid hasn't tested any other charge. The valence-band top is the perfect cell's highest level, moved by r²SCAN's step from its k-point to the true top, and the gap of 3.9 eV is DD-RSH-CAM's by our DFT code. The 4f electrons of Tb are held in the core, so any band edge, level or trapping that they would bring is left out. DD-RSH-CAM's share of exact exchange falls from 100% at short range to 22% at long range, which is the inverse of the crystal's electronic permittivity, and is half way between at 0.4 Å.", "Only its likeliest places were calculated, so a lower one may have been missed. Only the nearest neighbours are listed, so longer bonds may be left out.", "A shallow level's depth isn't the hybrid's own, since the model takes its mass and permittivity from the study in r²SCAN.", "The remaining notes are on the crystal's structure and ground state.", "Tb is calculated as trivalent, with its 4f electrons held in the core, so their moment and levels are left out. Its PAW file is pslibrary's, regenerated with an added f projector that was set by agreement with VASP.", "The gap in r²SCAN+rVV10 is usually too narrow, but the 4f levels that are left out, above all Pr's and Tb's, can really lie inside a wide gap, and make the real one narrower still."], "caution": "Some of these results are doubtful; see the notes after them.", "values": {"host_band_gap_eV": 3.95, "stable_charges": [1, 0], "transition_levels": [{"charges": "+1/0", "above_valence_band_eV": 3.89, "below_conduction_band_eV": 0.06, "kind": "shallow donor"}]}, "structure": {"cell": {"a": 4.037, "c": 21.801}, "sites": [["K", "3a", 0, 0, 0], ["Tb", "3b", 0, 0, 0.5], ["S", "6c", 0, 0, 0.2351]], "relaxed_in": "r²SCAN+rVV10", "starting_structure": "a measured one from the Crystallography Open Database"}, "ground_state": {"method": "r²SCAN+rVV10", "program": "our DFT code", "energy_above_hull_meV_per_atom": 0, "magnetic_order_without_4f_moments": "none"}, "notes_on_the_results": {"notes": ["As the Fermi level rises through the gap, the defect's charge goes from +1 to 0. (+1/0) is shallow: no deeper state of its electron was found, and a hydrogen-like model with a calculated band mass of 0.53 free-electron masses binds it by roughly 0.062 eV. No negative state was found to be stable in the gap.", "Counting from the valence-band top, the study from r²SCAN+rVV10's energies, in HSE06's gap of 3.2 eV, has (+1/0) shallow, about 0.062 eV from the conduction-band bottom by a hydrogen-like model.", "At a charge of +1, it has 4 S at 2.80 to 2.90 Å, 3 K at 2.87 Å and 1 Tb at 3.34 Å.", "In DD-RSH-CAM some of the charge is in a band at a charge of 0, so that state is left out.", "These further numbers aren't settled. A state at a charge of 0 isn't counted, since some of the charge is in a band. If it is counted, then by DD-RSH-CAM's own states, at +1 and 0, (+1/0) lies 0.39 eV below the conduction-band bottom. The energy of so spread an electron depends on the cell. At its one k-point, the perfect crystal's lowest empty level lies 0.15 eV above the conduction-band bottom, and the electron gains up to 0.37 eV by exchange with itself."], "on_the_method": {"known_error": "This sort of defect wasn't checked systematically, but donors' levels deeper than 0.1 eV were 0.4 eV from measured ones on average, and anion vacancies' 0.2 eV."}}, "run_times": {"this_property": ["Our DFT code, r²SCAN DFPT permittivity and Born charges with their ground state (4 atoms, 108 k-points, 256-point k-mesh for the field's response in a reduced basis, 400-point k-mesh for the sum of the electric susceptibility): 77 s on 4 vCPUs (AMD EPYC).", "Our DFT code, RPA@r²SCAN dielectric matrix at one q-point with its ground state (4 atoms, 4 k-points, 921 empty bands, 150 eV screening cutoff): 7 s on 16 vCPUs (Intel Xeon).", "Our DFT code, DD-RSH-CAM single point (4 atoms, 108 k-points): 13 s on 16 vCPUs (Intel Xeon).", "Our DFT code, r²SCAN single point, 2 runs (4 atoms): 6 s (108 k-points) and 8 s (400 k-points) on 4 vCPUs (AMD EPYC).", "Our DFT code, r²SCAN single point with band energies, 3 runs (4 atoms): from 5 s (108 k-points, bands at 8 k-points) to 7 s (196 k-points, bands at 4 k-points) on 4 vCPUs (AMD EPYC), summing to 19 s.", "Our DFT code, HSE06 single point (4 atoms, 108 k-points): 12 s on 16 vCPUs (AMD EPYC).", "Our DFT code, r²SCAN DFPT Γ-point phonons, permittivity and Born charges with their ground state (4 atoms, 108 k-points, 256-point k-mesh for the field's response in a reduced basis, 400-point k-mesh for the sum of the electric susceptibility): 2.7 min on 4 vCPUs (AMD EPYC).", "pydefect, finite-size charge corrections, 7 runs: 2 to 3 s each on 4 vCPUs, summing to 18 s.", "Its runs, timed or not, include those on the perfect crystal, and the semilocal search for the defect's structures."]}}